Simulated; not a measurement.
{"formula": "Fe3PtAl4", "space_group": "Pmmm", "property": "Bader charges", "method": {"name": "r²SCAN, with Bader's analysis of the density", "program": "our DFT code", "known_error": "In our tests on over 100 crystals, our DFT code's and VASP's mean charges of an element differed by 0.01 e in the median, and by about 0.3 e at most, in perchlorates, where our DFT code's match a calculation with all the electrons."}, "notes": ["Sites are numbered by element in the order of the structure's list, and are given only where an element's atoms differ by 0.05 e or more.", "A Bader charge is not an oxidation state: in a salt it's usually smaller, and in an alloy it also counts how the atoms share the space.", "Our own script averages the atoms' charges, and gives any maximum of the density on a bond between two like atoms of a non-metal or metalloid to those atoms.", "Electrons between the atoms, as in an electride, count as an atom's unless the density has a maximum there.", "The values leave out spin–orbit coupling.", "The remaining notes are on the crystal's structure and ground state.", "r²SCAN puts the magnetic metals Cr, Fe and Co too low in energy beside many of their compounds, so one that has been made can seem unstable, most of all where that element is among its competing phases.", "r²SCAN can give a metal moments that are too large, or that the real one lacks, and can choose the wrong order."], "caution": "The crystal's structure or ground state is in some doubt; see the notes after the results.", "values": {"mean_charges_e": {"Fe": -1.19, "Pt": -3.01, "Al": 1.64}, "charges_of_unlike_sites_e": {"Fe1": -1.46, "Fe2": -1.05, "Al1": 1.46, "Al2": 1.88, "Al3": 1.62}, "mean_basin_volumes_Å3": {"Fe": 16.9, "Pt": 26.1, "Al": 6.9}}, "structure": {"cell": {"a": 3.429, "b": 3.908, "c": 7.792}, "sites": [["Fe", "1a", 0, 0, 0], ["Fe", "2r", 0, 0.5, 0.2461], ["Pt", "1c", 0, 0, 0.5], ["Al", "1f", 0.5, 0.5, 0], ["Al", "1h", 0.5, 0.5, 0.5], ["Al", "2s", 0.5, 0, 0.2433]], "relaxed_in": "r²SCAN", "starting_structure": "a guess, made by putting other elements into a known structure and scaling its cell"}, "ground_state": {"method": "r²SCAN", "program": "our DFT code", "energy_above_hull_meV_per_atom": 73, "magnetic_order": "antiferromagnetic"}, "notes_on_the_results": {"notes": ["The remaining notes are on the crystal's structure and ground state.", "The crystal's relaxation moved far from the starting structure."]}, "run_times": {"this_property": ["Our DFT code, r²SCAN single point with Bader charges (16 atoms, 440 k-points, spin-polarised): 47 s on 16 vCPUs (Intel Xeon)."]}}